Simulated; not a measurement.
{"formula": "Ti2Pd2GaBi", "space_group": "I-42d", "property": "phonon spectrum", "method": {"name": "harmonic phonons by finite displacements in r²SCAN", "program": "The DFT code for the forces and phonopy 4.13 for the interpolation, with our own scripts for the force constants and sums", "known_error": "In our tests of r²SCAN on insulators without moments, the highest optical frequency at Γ, without any longitudinal shift, was typically 1.3% from the measured one (91 crystals) and the entropy at 298 K 1.2% (62), with nine in ten within about 6 and 4%, but one soft polar mode was 30% too low."}, "notes": ["The force constants are from frozen waves at 4 distinct wavevectors, on a superlattice that is at least 12 Å across.", "The LO–TO splitting is from Born charges and ε∞ found by perturbation theory with r²SCAN.", "The optical frequencies at Γ are without the shift of the longitudinal modes.", "The sums over the modes are given whether or not the crystal survives to each temperature, and leave out anharmonicity and thermal expansion.", "An instability between the calculated wavevectors could be missed, as could a weak one to a uniform strain.", "The Debye temperature is that of a Debye spectrum with the same mean frequency, and can lie far from the usual one, which rests on the sound waves.", "The dispersion's lines are in the reciprocal axes of the conventional cell, and run from Γ up to the wave that doubles the primitive cell. A point with * is interpolated, which is least sure for the lowest branches, and can make a real mode imaginary. At ζ = 0 the longitudinal modes have their shift for that direction.", "Wavevectors q are in the reciprocal axes of the conventional cell.", "The vibrations are calculated without spin–orbit coupling, which can shift them with such heavy atoms.", "The remaining notes are on the crystal's structure and ground state.", "Without spin–orbit coupling, the gap in r²SCAN of a compound of Pb, Bi or Po can be far wider than the real one, as it is in PbTe and Bi₂Te₃."], "values": {"has_imaginary_modes": false, "highest_frequency_cm-1": 268, "optical_frequencies_at_gamma_cm-1": [79, 79, 83, 96, 96, 96, 130, 130, 144, 154, 154, 154, 156, 164, 164, 168, 175, 181, 181, 189, 196, 203, 203, 210, 210, 226, 226, 228, 241, 252, 252, 259, 259], "highest_longitudinal_frequency_at_gamma_cm-1": 268, "frequencies_at_zone_boundary_cm-1": {"q = (1/2, 0, 1/2)": [56, 62, 69, 70, 81, 87, 91, 97, 114, 120, 131, 134, 150, 152, 155, 155, 164, 170, 172, 173, 181, 186, 188, 190, 196, 204, 206, 208, 231, 232, 233, 238, 249, 258, 258, 262], "q = (0, 0, 1)": [59, 59, 59, 59, 86, 86, 94, 94, 114, 114, 127, 127, 158, 158, 160, 160, 170, 170, 174, 174, 176, 176, 176, 176, 206, 206, 206, 206, 236, 236, 241, 241, 254, 254, 255, 255], "q = (1/2, 1/2, 0)": [69, 69, 72, 72, 75, 75, 91, 91, 120, 120, 138, 138, 155, 155, 164, 164, 165, 165, 175, 175, 180, 180, 189, 189, 199, 199, 201, 201, 228, 228, 236, 236, 252, 252, 267, 267]}, "dispersion_cm-1": {"(ζ, 0, 0)": {"ζ = 0": [0, 0, 0, 79, 79, 83, 96, 96, 97, 129, 130, 144, 154, 155, 155, 156, 164, 164, 168, 175, 181, 182, 189, 196, 203, 210, 210, 213, 226, 226, 228, 241, 252, 254, 259, 268], "ζ = 1/2*": [57, 62, 70, 75, 77, 87, 90, 98, 109, 127, 128, 131, 152, 152, 155, 157, 162, 166, 174, 176, 181, 185, 187, 191, 197, 203, 205, 211, 229, 230, 235, 241, 248, 256, 259, 262], "ζ = 1": [59, 59, 59, 59, 86, 86, 94, 94, 114, 114, 127, 127, 158, 158, 160, 160, 170, 170, 174, 174, 176, 176, 176, 176, 206, 206, 206, 206, 236, 236, 241, 241, 254, 254, 255, 255]}, "(ζ, ζ, 0)": {"ζ = 0": [0, 0, 0, 79, 79, 83, 96, 96, 97, 129, 130, 144, 154, 155, 155, 156, 164, 164, 168, 175, 181, 182, 189, 196, 203, 210, 210, 213, 226, 226, 228, 241, 252, 254, 259, 268], "ζ = 1/4*": [35, 46, 77, 77, 82, 83, 92, 95, 97, 130, 132, 133, 153, 154, 156, 158, 163, 165, 175, 179, 180, 181, 188, 193, 201, 205, 205, 209, 228, 228, 231, 240, 250, 256, 258, 268], "ζ = 1/2": [69, 69, 72, 72, 75, 75, 91, 91, 120, 120, 138, 138, 155, 155, 164, 164, 165, 165, 175, 175, 180, 180, 189, 189, 199, 199, 201, 201, 228, 228, 236, 236, 252, 252, 267, 267]}, "(0, 0, ζ)": {"ζ = 0": [0, 0, 0, 79, 79, 83, 96, 96, 97, 129, 129, 144, 154, 155, 155, 156, 164, 164, 168, 175, 181, 181, 189, 201, 203, 203, 210, 210, 226, 228, 241, 243, 252, 252, 259, 259], "ζ = 1/2*": [33, 33, 59, 74, 74, 85, 95, 96, 96, 128, 128, 138, 157, 157, 160, 160, 163, 168, 168, 170, 180, 180, 180, 191, 203, 203, 209, 209, 232, 234, 240, 241, 253, 253, 257, 257], "ζ = 1": [59, 59, 59, 59, 86, 86, 94, 94, 114, 114, 127, 127, 158, 158, 160, 160, 170, 170, 174, 174, 176, 176, 176, 176, 206, 206, 206, 206, 236, 236, 241, 241, 254, 254, 255, 255]}}, "density_of_states": {"bin_width_cm-1": 20, "percent_of_modes": [0, 1, 3, 9, 10, 2, 8, 10, 14, 11, 10, 10, 8, 4]}, "mean_frequency_cm-1": 164, "mean_frequency_by_element_cm-1": {"Ti": 209, "Pd": 151, "Ga": 159, "Bi": 107}, "debye_temperature_of_the_mean_frequency_K": 315, "widest_gap_cm-1": 13, "branch_groups": [{"branches": 12, "range_cm-1": [0, 144], "kinetic_energy_percent": {"Bi": 38, "Pd": 36, "Ga": 19}}, {"branches": 16, "range_cm-1": [150, 213], "kinetic_energy_percent": {"Pd": 40, "Ti": 31, "Ga": 21}}, {"branches": 8, "range_cm-1": [226, 268], "kinetic_energy_percent": {"Ti": 77, "Pd": 16}}], "zero_point_energy_meV_per_atom": 30.6, "vibrational_free_energy_meV_per_atom": {"50 K": 30, "100 K": 26, "200 K": 7, "298 K": -23, "600 K": -157, "1000 K": -395}, "vibrational_entropy_J_per_K_mol_atoms": {"50 K": 3.3, "100 K": 11.2, "200 K": 24.6, "298 K": 33.7, "600 K": 50.6, "1000 K": 63.2}, "isochoric_heat_capacity_J_per_K_mol_atoms": {"50 K": 6.9, "100 K": 15.9, "200 K": 22.0, "298 K": 23.5, "600 K": 24.6, "1000 K": 24.8}, "isochoric_specific_heat_at_298_K_J_per_g_K": 0.24, "mean_on_site_force_constant_N_per_m": {"Ti": 130, "Pd": 161, "Ga": 112, "Bi": 171}, "rms_displacement_along_one_axis_at_298_K_Å": {"Ti": 0.078, "Pd": 0.077, "Ga": 0.083, "Bi": 0.076}, "rms_displacement_along_one_axis_at_0_K_Å": {"Ti": 0.043, "Pd": 0.036, "Ga": 0.042, "Bi": 0.03}, "rms_displacement_by_axis_at_298_K_Å": {"Ti": {"c": 0.076, "perpendicular to c": 0.078}, "Pd": {"c": 0.078, "perpendicular to c": 0.077}, "Ga": {"c": 0.08, "perpendicular to c": 0.085}, "Bi": {"c": 0.078, "perpendicular to c": 0.075}}}, "structure": {"cell": {"a": 6.145, "c": 12.204}, "sites": [["Ti", "8c", 0, 0, 0.2426], ["Pd", "8d", 0.2318, 0.25, 0.125], ["Ga", "4a", 0, 0, 0], ["Bi", "4b", 0, 0, 0.5]], "relaxed_in": "r²SCAN", "starting_structure": "a calculated one from the Open Quantum Materials Database"}, "ground_state": {"method": "r²SCAN", "program": "dft", "energy_above_hull_meV_per_atom": 36, "magnetic_order": "none"}, "notes_on_the_results": {"notes": ["The zone's boundary is listed only where a wave doubles the cell. The softest mode there has 59% of its kinetic energy on Bi and 30% on Pd. Bi moves furthest."]}, "run_times": {"this_property": ["r²SCAN single point (12 atoms, 256 k-points): 43 s on 4 vCPUs (Intel Xeon).", "r²SCAN single point, 45 runs: from 21 s (12 atoms, 256 k-points) to 2.3 min (24 atoms, 128 k-points) on 16 vCPUs, summing to 60 min.", "r²SCAN DFPT permittivity and Born charges with their ground state (12 atoms, 200 k-points, further k-points of its own for the field's response): 58 s on 16 vCPUs (Intel Xeon).", "phonopy, phonon spectrum and thermal properties from given force constants (12 atoms): 3 s on 4 vCPUs (AMD EPYC).", "phonopy, phonon density of states from given force constants (12 atoms): 2 s on 4 vCPUs (AMD EPYC).", "phonopy, phonon dispersion from given force constants (12 atoms): 2 s on 4 vCPUs (AMD EPYC).", "Together these used 16 vCPU-hours."]}}